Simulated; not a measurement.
{"series": "Loss of NMe2 from M(NMe2)3(OSiH3) as a radical, in the gas", "what_changes": "the central atom, M", "about": "These values are gathered from the members' own records, and the series may have further members that aren't given here. A pair of members is compared in the methods that have both. The methods disagree on it if two put it in opposite orders, each by more than any stated margin, and it's otherwise too close to tell if one is within that margin. Signs are counted likewise. A percentage is null where the mean size is within the margin. Agreement between methods doesn't show that they're right.", "quantities": [{"quantity": "the reaction's enthalpy at 298 K, in kJ/mol", "methods_and_checks": [{"for": ["Ti(NMe2)3(OSiH3)", "Zr(NMe2)3(OSiH3)", "Hf(NMe2)3(OSiH3)"], "about": "Single points, in Gaussian bases, on PBE0-D3(BJ) structures, with shared vibrational and spin–orbit terms. CCSD(T) is in a triple-zeta basis, with MP2's correction to quadruple zeta. A member may never have been made. The check that follows covers only the members that are marked as within it. On 30 measured transition metals' bond enthalpies (nearly all to F, Cl or methyl, and none of them to Zr or Hf), ωB97M-V is off by a mean of 18 kJ/mol (4.8%), and passes the marks that were set beforehand."}, {"for": ["Si(NMe2)3(OSiH3)"], "about": "Single points, in Gaussian bases, on PBE0-D3(BJ) structures, with shared vibrational and spin–orbit terms. CCSD(T) is in a triple-zeta basis, with MP2's correction to quadruple zeta. A member may never have been made. The check that follows covers only the members that are marked as within it. On 36 measured main-group bond enthalpies (nearly all to H, halogens or alkyls, and none of them to Ga or In), ωB97M-V is off by a mean of 10 kJ/mol (3.1%), and passes the marks that were set beforehand."}], "members": [{"member": "Ti(NMe2)3(OSiH3)", "note": "ωB97M-V's reaction energy is 34 kJ/mol below CCSD(T)'s 355 (both electronic), so the main value is unsure.", "ωB97M-V": 310.7, "PBE0-D3(BJ)": 311.0, "r²SCAN-D4": 322.3, "ωB97M(2)": 336.9, "CCSD(T)": 344.5}, {"member": "Zr(NMe2)3(OSiH3)", "ωB97M-V": 368.6, "PBE0-D3(BJ)": 352.6, "r²SCAN-D4": 343.1, "ωB97M(2)": 372.1, "CCSD(T)": 372.5}, {"member": "Hf(NMe2)3(OSiH3)", "ωB97M-V": 392.9, "PBE0-D3(BJ)": 373.6, "r²SCAN-D4": 364.2, "ωB97M(2)": 397.3, "CCSD(T)": 396.6}, {"member": "Si(NMe2)3(OSiH3)", "ωB97M-V": 429.0, "PBE0-D3(BJ)": 398.6, "r²SCAN-D4": 381.0, "ωB97M(2)": 426.4, "CCSD(T)": 423.6}], "agreement": {"margin": 4.0, "all methods": {"on_each_member's_sign": {"agree": 4, "disagree": 0}, "on_each_pair's_order": {"agree": 6, "disagree": 0}}, "PBE0-D3(BJ) against ωB97M-V": {"on_each_member's_sign": {"agree": 4, "disagree": 0}, "on_each_pair's_order": {"agree": 6, "disagree": 0}, "mean_difference": -16.3, "mean_absolute_difference_as_percent_of_the_mean_size": 4.4, "mean_absolute_difference_in_changes_between_members_as_percent_of_their_mean_size": 25.2}, "r²SCAN-D4 against ωB97M-V": {"on_each_member's_sign": {"agree": 4, "disagree": 0}, "on_each_pair's_order": {"agree": 6, "disagree": 0}, "mean_difference": -22.6, "mean_absolute_difference_as_percent_of_the_mean_size": 7.6, "mean_absolute_difference_in_changes_between_members_as_percent_of_their_mean_size": 48.0}, "ωB97M(2) against ωB97M-V": {"on_each_member's_sign": {"agree": 4, "disagree": 0}, "on_each_pair's_order": {"agree": 6, "disagree": 0}, "mean_difference": 7.88, "mean_absolute_difference_as_percent_of_the_mean_size": 2.4, "mean_absolute_difference_in_changes_between_members_as_percent_of_their_mean_size": 23.0}, "CCSD(T) against ωB97M-V": {"on_each_member's_sign": {"agree": 4, "disagree": 0}, "on_each_pair's_order": {"agree": 6, "disagree": 0}, "mean_difference": 9.0, "mean_absolute_difference_as_percent_of_the_mean_size": 3.1, "mean_absolute_difference_in_changes_between_members_as_percent_of_their_mean_size": 31.1}}}, {"quantity": "the length of the bond that breaks, in Å", "methods_and_checks": ["Relaxed in PBE0-D3(BJ), in the DFT code. On 33 measured gas-phase bond lengths, PBE0-D3(BJ) is off by a mean of 0.009 Å (0.5%), and passes the marks that were set beforehand."], "members": [{"member": "Ti(NMe2)3(OSiH3)", "PBE0-D3(BJ)": 1.884}, {"member": "Zr(NMe2)3(OSiH3)", "PBE0-D3(BJ)": 2.036}, {"member": "Hf(NMe2)3(OSiH3)", "PBE0-D3(BJ)": 2.023}, {"member": "Si(NMe2)3(OSiH3)", "PBE0-D3(BJ)": 1.712}]}]}